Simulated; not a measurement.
{"formula": "ZnIn2GeN4", "space_group": "I-42m", "property": "relaxed structure and formation energy", "method": {"name": "r²SCAN", "program": "dft", "known_error": "On compounds other than oxides and halides in our tests, it missed measured formation enthalpies by 0.06 eV per atom and volumes by 1.6% on average. Its competing phases and elements may have used any of our builds. Put on one zero, their energies agreed within 0.13 meV per atom in nine of ten, but about one magnetic run in fifty ended in another state."}, "notes": ["A learned potential took the relaxation's first steps, and DFT finished it. No distortion of lower symmetry was looked for, except any that an order of spins or orbitals brings, so the crystal may be unstable against one.", "The hull is built from a list of measured and predicted phases of these elements, in the same method. Most of those were relaxed by a learned potential and then loosely by DFT, which in a few left the potential's cell as it was.", "Our list of phases has no other structure of this formula, so none was compared."], "structure": {"cell": {"a": 4.774, "c": 9.396}, "sites": [["Zn", "2a", 0, 0, 0], ["In", "4d", 0, 0.5, 0.25], ["Ge", "2b", 0, 0, 0.5], ["N", "8i", 0.2318, 0.2318, 0.3896]], "relaxed_in": "r²SCAN", "before_relaxation": {"source": "a calculated one from the Alexandria database", "space_group": "I-42m", "cell": {"a": 4.826, "c": 9.504}, "sites": [["Zn", "2a", 0, 0, 0], ["In", "4d", 0, 0.5, 0.25], ["Ge", "2b", 0, 0, 0.5], ["N", "8i", 0.2317, 0.2317, 0.3894]]}}, "values": {"formation_energy_eV_per_atom": -0.172, "energy_above_hull_meV_per_atom": 47, "cohesive_energy_eV_per_atom": 3.83, "band_gap_eV": 0.77, "gap_is_direct": true, "least_direct_gap_eV": 0.77, "density_g_per_cm3": 6.57, "volume_Å3_per_atom": 13.38, "magnetic_order": "none", "dimensions_of_bonding": 3, "is_polar": false, "nearest_neighbours_Å": {"Ge–N": 1.88, "Zn–N": 2.09, "In–N": 2.14}, "neighbours": {"Zn": "4 N at 2.09 Å [ZnN₄ tetrahedron, angles 104 to 120°]", "In": "4 N at 2.14 Å [InN₄ tetrahedron, angles 104 to 112°]", "Ge": "4 N at 1.88 Å [GeN₄ tetrahedron]", "N": "1 Ge at 1.88 Å, 1 Zn at 2.09 Å and 2 In at 2.14 Å"}, "shortest_distances_of_other_pairs_Å": {"Zn–In": 3.35, "In–Ge": 3.35, "Zn–Ge": 3.38, "In–In": 3.38}, "lowest_mixture_of_other_formulas": [{"formula": "InN", "space_group": "P6_3mc", "share_of_atoms": 0.5, "formation_energy_eV_per_atom": -0.1, "structure_is_from": "the Materials Project"}, {"formula": "ZnGeN2", "space_group": "Pna2_1", "share_of_atoms": 0.5, "formation_energy_eV_per_atom": -0.336, "structure_is_from": "the Materials Project"}], "energy_above_that_mixture_meV_per_atom": 47}, "notes_on_the_results": {"notes": ["Through its 4 N, Zn shares corners with 8 In and 4 Ge. Through its 4 N, In shares corners with 4 Zn, 4 In (In–N–In 104°) and 4 Ge. Through its 4 N, Ge shares corners with 4 Zn and 8 In.", "The formation energy is relative to hcp Zn, tetragonal In, diamond Ge and N₂ molecules.", "No moments survive from a start with parallel spins.", "The band gap is direct, at Γ.", "At its size, the gap in r²SCAN is typically 20 to 40% too narrow, by our tests, and can be under half the real one."]}, "run_times": {"relaxation_and_ground_state": ["The learned potential PET-MAD, first guess at the structure, which DFT may not use (8 atoms): 12 s on 4 vCPUs (AMD EPYC).", "r²SCAN single point, 3 runs (8 atoms): from 10 s (5×5×5 k-mesh, spin-polarised) to 12 s (8×8×8 k-mesh) on 4 vCPUs (AMD EPYC), summing to 32 s.", "r²SCAN relaxation (8 atoms, 200 k-points, 5 steps): 13 s on 4 vCPUs (AMD EPYC).", "r²SCAN single point with band energies, 2 runs (8 atoms, 200 k-points): 6 s (bands at 3 k-points) and 15 s (bands at 105 k-points) on 4 vCPUs (AMD EPYC).", "Together these used 5.2 vCPU-minutes."]}}